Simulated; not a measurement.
{"formula": "ZrS2Cl2", "space_group": "C2/m", "property": "spin–orbit splittings at the band edges", "method": {"name": "r²SCAN with spin–orbit coupling", "program": "dft", "known_error": "In our tests on 11 semiconductors with no atom heavier than tellurium, r²SCAN's split-off energies were typically 5% under the measured ones (in Carrier and Wei, arXiv:cond-mat/0403409), while its gaps are usually too narrow, and its spin splittings have had only one test against measurement (Sakano et al., arXiv:1205.3005)."}, "notes": ["The bands, and so the gap, were made self-consistent with spin–orbit coupling, with no atom moved.", "The crystal has an inversion, which with time reversal keeps every level twofold, so no band's spins are split.", "Coordinates of k are in the reciprocal axes of the conventional cell.", "The remaining notes are on the crystal's structure and ground state.", "The gap in r²SCAN+rVV10 is typically 20 to 30% too narrow, by our tests."], "structure": {"cell": {"a": 6.387, "b": 11.893, "c": 6.611, "beta": 111.53}, "sites": [["Zr", "4g", 0, 0.1439, 0], ["S", "4i", 0.1453, 0, 0.3236], ["S", "4i", 0.3296, 0, 0.125], ["Cl", "8j", 0.2734, 0.2883, 0.242]], "relaxed_in": "r²SCAN+rVV10", "starting_structure": "a calculated one from the Alexandria database"}, "values": {"r²SCAN_gap_without_the_coupling_eV": 1.67, "r²SCAN_gap_with_the_coupling_eV": 1.67, "valence_top_at": "near k = (0.42, 0.08, −0.46)", "conduction_bottom_at": "near k = (0.54, 0.04, −0.58)", "valence_spin_splitting_meV": 0, "valence_spin_splitting_coefficient_α_eV_Å": 0, "conduction_spin_splitting_meV": 0, "conduction_spin_splitting_coefficient_α_eV_Å": 0}, "ground_state": {"method": "r²SCAN+rVV10", "program": "dft", "energy_above_hull_meV_per_atom": 0, "magnetic_order": "none"}, "notes_on_the_results": {"notes": ["Without the coupling, neither edge is a threefold level that lies clear of the other bands, so no split-off energy is given."]}, "run_times": {"this_property": ["r²SCAN single point, 2 runs (10 atoms): 6 s (40 k-points) and 15 s (192 k-points) on 4 vCPUs (Intel Xeon).", "r²SCAN single point with band energies (10 atoms, 40 k-points, bands at 99 k-points): 6 s on 16 vCPUs (AMD EPYC).", "r²SCAN single point with band energies (10 atoms, 40 k-points, bands at 41 k-points): 10 s on 4 vCPUs (Intel Xeon).", "r²SCAN+SOC single point with band energies (10 atoms, 40 k-points, with a search for the band edges over many further k-points): 17 s on 16 vCPUs (Intel Xeon).", "Together these used 8.2 vCPU-minutes."]}}